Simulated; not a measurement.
{"formula": "Pd12Cu6Au", "space_group": "R-3", "property": "electric field gradients and quadrupole couplings", "method": {"name": "r²SCAN", "program": "our DFT code", "known_error": "These runs use's own PAW data, which differ from the ground state's."}, "notes": ["The gradients are for atoms at rest. Vzz is the tensor's principal value of largest size. A coupling is the size of eQVzz/h, for the isotope's tabulated quadrupole moment Q (Stone, IAEA, INDC(NDS)-0833, 2021). A site's number counts its element's sites in the structure's order.", "Spin–orbit coupling is left out, which can move the gradients at and beside Au. In our tests it moved some heavy elements' by next to nothing, and Bi's in Bi₂Se₃ by over half."], "caution": "Some of these results are doubtful; see the notes after them.", "values": {"sites": {"Pd1": {"Vzz_1e21_V_per_m2": 1.12, "asymmetry": 0.94, "isotope": "105Pd", "quadrupole_coupling_size_MHz": 17.8, "highest_NQR_line_MHz": 4.76}, "Pd2": {"Vzz_1e21_V_per_m2": 1.43, "asymmetry": 0.4, "isotope": "105Pd", "quadrupole_coupling_size_MHz": 22.8, "highest_NQR_line_MHz": 6.64}, "Cu": {"Vzz_1e21_V_per_m2": 0.56, "asymmetry": 0.78, "isotope": "63Cu", "quadrupole_coupling_size_MHz": 2.98, "highest_NQR_line_MHz": 1.64}, "Au": {"Vzz_1e21_V_per_m2": -1.61, "asymmetry": 0.0, "Vzz_axis": "along c", "isotope": "197Au", "quadrupole_coupling_size_MHz": 21.4, "highest_NQR_line_MHz": 10.7}}}, "structure": {"cell": {"a": 11.822, "c": 6.631}, "sites": [["Pd", "18f", 0.0129, 0.1428, 0.6617], ["Pd", "18f", 0.0648, 0.5598, 0.6718], ["Cu", "18f", 0.0335, 0.2804, 0.33], ["Au", "3a", 0, 0, 0]], "relaxed_in": "r²SCAN", "starting_structure": "a calculated one from the Alexandria database"}, "ground_state": {"method": "r²SCAN", "program": "our DFT code", "energy_above_hull_meV_per_atom": 19, "magnetic_order": "none"}, "notes_on_the_results": {"notes": ["By Löwdin's projections in our DFT code, Au's d orbitals hold 9.69 electrons, and dxy + dx²−y² − (dxz + dyz)/2 − dz² is −0.01, with z along the axis of Vzz. These counts move charge from anions to cations, so they compare only between sites with like neighbours, and to about 0.03 electron. A positive imbalance makes Vzz more positive, but uneven p orbitals, which aren't counted, often outweigh it.", "The gradient at Pd1 and Pd2 is what is left of large parts that cancel. In our repeats of gradients over 0.3 × 10²¹ V/m² that passed our other checks, our DFT code's and VASP's sizes differed by over a quarter at 3 of 36 sites of Pd.", "The gradient at Au is less sure than the known error says. Those of linear gold(I) were 11 to 38% too small, and those of square-planar gold(III) up to 1.9 mm/s off, most of all where the measured one is near zero.", "At Pd1, Pd2 and Cu, a coarser mesh of k-points may change the gradient by up to a quarter, or by 0.04 × 10²¹ V/m² where it is small.", "Where the asymmetry is near 1, Vzz's sign and axis say little."]}, "run_times": {"this_property": ["Our DFT code, r²SCAN single point with electric field gradients (19 atoms, 864 k-points): 2.7 min on 16 vCPUs (Intel Xeon).", "Our DFT code, r²SCAN single point with electric field gradients on a coarser k-mesh as a check (19 atoms, 392 k-points): 84 s on 4 vCPUs (Intel Xeon).", "Our DFT code, r²SCAN single point (19 atoms, 392 k-points): 49 s on 16 vCPUs (Intel Xeon).", "Together these used 61 vCPU-minutes."]}}